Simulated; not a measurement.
{"formula": "Na", "space_group": "Im-3m", "property": "relaxed structure and ground state", "method": {"name": "PBE", "program": "dft", "in_general": "The crystal is relaxed with density functional theory in a plane-wave PAW code, using PBE, a GGA functional, with spin. DFT starts from a learned potential's guess (PET-MAD or PET-OMat) where that lies near the starting structure, and from the starting structure too where the guess goes far. A few collinear magnetic orders are tried wherever a moment survives, and the relaxation keeps the starting symmetry unless such an order lowers it. All this is at 0 K, for perfectly ordered crystals, without zero-point energy, spin–orbit coupling, a Hubbard U or long-range dispersion forces."}, "values": {"volume_Å3_per_atom": 36.97, "density_g_per_cm3": 1.03, "formation_energy_eV_per_atom": 0.0, "band_gap_eV": 0.0, "magnetic_order": "none"}, "structure": {"cell": {"a": 4.197}, "sites": [["Na", "2a", 0, 0, 0]], "relaxed_in": "PBE", "starting_structure": "a measured one from the Crystallography Open Database", "before_relaxation": {"space_group": "Im-3m", "cell": {"a": 4.235}, "sites": [["Na", "2a", 0, 0, 0]]}}, "measured": ["Measured at 78 K: a = 4.235 Å (Barrett, Acta Crystallographica, 1956; COD 9011002). The relaxed volume is 2.7% smaller."], "notes_on_the_results": {"notes": ["Relaxed Na: space group Im-3m, 1 atom in the primitive cell, 36.97 Å³ per atom, 1.03 g/cm³", "Neighbours: Na has 14 Na (8 at 3.63 and 6 at 4.20 Å).", "Formation energy: 0.000 eV per atom, from bcc Na (space group Im-3m).", "Magnetism: no moments survive from a start with parallel spins. The first, coarse run had moments, which died in the relaxation.", "Band gap (PBE): none, so it is a metal. The density of states at the Fermi level, averaged over about 0.1 eV, is 0.47 per eV per atom."]}, "run_times": {"this_calculation": ["PBE single point (1 atom, 6×6×6 k-mesh, spin-polarised): 4 s on 4 vCPUs (Intel Xeon).", "PBE relaxation, 3 runs (1 atom): from 5 s (18×18×18 k-mesh, 2 steps) to 6 s (14×14×14 k-mesh, spin-polarised, 4 steps) on 4 vCPUs (Intel Xeon), summing to 17 s.", "PBE single point with band energies (1 atom, 11×11×11 k-mesh, bands at 198 k-points): 3 s on 4 vCPUs (Intel Xeon).", "Together these used 96 vCPU-seconds."]}}